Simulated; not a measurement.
{"formula": "Ag2ZnZr2F14", "space_group": "C2/m", "property": "lattice thermal conductivity", "of": {"temperature_K": 600}, "method": {"name": "the phonons' Boltzmann equation by relaxation times, with three-phonon and isotope scattering but none by spins, and wave-like tunnelling between branches, on forces from r²SCAN", "program": "The DFT code and phono3py 4.13, with our own scripts for the force constants", "known_error": "In our tests near 300 K, some in PBEsol, crystals that were too anharmonic for this method or had imaginary modes came out at 0.3 to 4 times the measured value."}, "notes": ["The crystal is taken as perfectly ordered, and any mixing of its elements on one kind of site, as in a solid solution, would usually lower the conductivity, and greatly if their masses differ widely.", "An element's sites are numbered in the order in which the structure lists them.", "Wavevectors q are in the reciprocal axes of the conventional cell.", "The remaining notes are on the crystal's structure and ground state.", "r²SCAN can choose the wrong magnetic order, or give one to a crystal that really has none."], "caution": "Some of these results are doubtful; see the notes after them.", "structure": {"cell": {"a": 9.021, "b": 6.643, "c": 9.157, "beta": 91}, "sites": [["Ag", "4i", 0.1915, 0, 0.3881], ["Zn", "2a", 0, 0, 0], ["Zr", "4i", 0.392, 0, 0.7946], ["F", "2b", 0, 0.5, 0], ["F", "2c", 0, 0, 0.5], ["F", "4i", 0.1926, 0, 0.8866], ["F", "4i", 0.4011, 0, 0.2871], ["F", "8j", 0.0847, 0.202, 0.1428], ["F", "8j", 0.1835, 0.32, 0.3796]], "relaxed_in": "r²SCAN", "starting_structure": "a calculated one from the Materials Project"}, "values": {"conductivity_W_per_m_K": null}, "ground_state": {"method": "r²SCAN", "program": "dft", "energy_above_hull_meV_per_atom": 7, "magnetic_order": "antiferromagnetic"}, "notes_on_the_results": {"notes": ["The conductivity isn't settled, since the fitted force constants give imaginary phonons, among them one of 13i cm⁻¹ at q = (1/2, 1/2, 1/2) (in the Brillouin zone of C2/m), with 97% of its kinetic energy on F (23% on F4 and 20% on F3), so the crystal may be unstable at 0 K in this method, though the error from the fit or the k-points can be as large in a soft mode.", "With the imaginary modes simply left out, phono3py gives 1.1 W/(m K) at 600 K, as a mean over directions, with principal values from 0.73 to 1.4. That is by relaxation times and tunnelling, and without four-phonon scattering. It may be far off, and counts as no value. In our test in DFT, five real crystals with modes of up to 110i cm⁻¹ came out at 0.3 to 1.9 times their measured conductivities.", "The forces are those of the antiferromagnetic state that was calculated, at 0 K. Its spins then have less symmetry than the crystal, so the fit averages the force constants over their domains, and misses the harmonic forces by 0.6%. Heat that the spins carry is left out, and so is their scattering of phonons. That scattering would lower the lattice's part, above all where the spins are disordered. In our test at 300 K, MnF₂, MnO and MnTe, and NiO and Fe₂O₃ with a U, came out at 0.7 to 1.4 times their measured conductivities, but Cr₂O₃ at 3.4 times.", "Its harmonic spectrum, by frozen waves, leaves it unsettled whether any mode is imaginary. The lowest came out at 14i cm⁻¹ at q = (1/2, 1/2, 1/2).", "The remaining notes are on the crystal's structure and ground state.", "Without a U, the gap in r²SCAN of a compound with moments on an open d shell can be several times too narrow."]}, "run_times": {"this_property": ["Drawing of randomly displaced supercells: 2 s on 4 vCPUs (AMD EPYC).", "r²SCAN single point, 42 runs (spin-polarised): from 36 s (114 atoms, 2×2×2 k-mesh) to 3.8 min (190 atoms, 9 k-points) on 16 vCPUs, summing to 58 min.", "PBEsol+U single point, 3 runs (38 atoms, spin-polarised): from 11 s (16 k-points) to 38 s (72 k-points) on 16 vCPUs (AMD EPYC), summing to 61 s.", "PBEsol+U search for the lowest filling of the orbitals (38 atoms, 6 k-points, spin-polarised, light settings): 34 s on 4 vCPUs (AMD EPYC).", "PBEsol+U relaxation (38 atoms, 16 k-points, spin-polarised, 5 steps): 22 s on 16 vCPUs (AMD EPYC).", "PBEsol+U single point with band energies, 3 runs (38 atoms, 72 k-points, spin-polarised): from 51 s (bands at 30 k-points) to 85 s (bands at 104 k-points) on 16 vCPUs (AMD EPYC), summing to 3.1 min.", "PBEsol+U DFPT permittivity and Born charges with their ground state (38 atoms, 36 k-points, further k-points of its own for the field's response, spin-polarised): 2.1 min on 16 vCPUs (AMD EPYC).", "phono3py, harmonic phonons, after a fit of force constants to given forces (19 atoms, 350 q-points): 89 s on 16 vCPUs (Intel Xeon).", "phono3py, phonon Boltzmann transport by relaxation times with three-phonon scattering, after a fit of force constants to given forces (19 atoms, 350 q-points): 3.7 min on 16 vCPUs (Intel Xeon).", "Together these used 19 vCPU-hours."]}}